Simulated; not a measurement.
{"title": "Selective deposition: the packing of a layer of HCOOH [formic acid] on methylated amorphous SiO₂ (a model of SiOCH), with 2.8 Si–CH₃ and 1.4 OH per nm²", "series": [{"series": "Selective deposition: a layer of HCOOH [formic acid] on each surface", "what_changes": "the surface"}, {"series": "Selective deposition: a layer of each inhibitor on methylated amorphous SiO₂ (a model of SiOCH), with 2.8 Si–CH₃ and 1.4 OH per nm²", "what_changes": "the inhibitor"}], "layer": "a layer of CHO₂ from HCOOH, held by O–Si bonds, in place of some of the face's OH", "equation": "HCOOH + OH* → CHO₂* + H₂O", "notation": "A star marks what is bound to the surface.", "method": {"slab": "The slab was cut from a glass that the learned potential PET-MAD-S 1.6 quenched from the melt, and that r²SCAN+rVV10 relaxed to zero stress. Its lower part is held, and the cut bonds there are capped with H or OH. That potential chose which silanols to condense, and CH₃ then took the place of four of the six OH that were left. One OH lies in the open, and the other is sheltered, on a Si that also bears a CH₃. r²SCAN+rVV10 relaxed that, and found none of a learned potential's annealed forms lower. For this record DFT relaxed all but the 34 held atoms of the slab's 109 (Si₂₉C₄H₂₀O₅₆), in a periodic cell of 12.05 by 12.04 Å at 91° (1.45 nm²) that is 27.5 Å high.", "dft": "Plane-wave PAW DFT, with a cutoff of 540 eV (around which the plane waves fade out), the Γ point alone, Gaussian smearing of 0.01 eV and a dipole correction. Each gas is one molecule in a box, at the same cutoff. Structures were converged on r²SCAN+rVV10's own forces, nearly always to 0.04 eV/Å, and to 0.1 unless a doubt says otherwise, by our optimiser, in which a learned potential only chooses the next point. Each energy is then a single point with a search for lower electronic states, magnetic ones included. The values in HSE06-D3(BJ), optB88-vdW, rev-vdW-DF2 and ωB97M-V are such single points on r²SCAN+rVV10's structures, and not those methods' own minima or saddles.", "form": "Its form is the product of a first reaction on the clean face: condensation of its O–H with the face's O–H group.", "search": "Molecules were added one at a time, from 189 starts in all, which the potential PET-MAD (PET-MAD-S 1.6, learned from r²SCAN without spin), with D3(BJ) added, relaxed and ranked. In that search each took the lowest site that was left, and the earlier ones kept theirs, though DFT may have preferred other sites at each coverage. The best were also annealed from 450 K with a second learned potential. At each listed coverage DFT took a few steps from the best few of each search, and relaxed the lowest. A lower packing may exist."}, "known_errors": ["This method's transition states missed our check against measurements: r²SCAN+rVV10 put 18 of 19, mostly of small molecules on silicon and metals, lower against the gas than experiments do, and was off by 0.38 eV on average (76% of their mean size, or 3.7 decades in a rate at 250 °C), and rev-vdW-DF2 by 0.30 eV (59%). A second check judged r²SCAN+rVV10's mean errors by pass marks that we fixed beforehand. Its measurements are mostly of small molecules, and its desorptions mostly of weakly bound ones, near 200 K. The 55 free-energy barriers to desorption from metals were 22% off, mostly too high, which passes, but is no better than guessing one value for all (rev-vdW-DF2 was 30% off, mostly too low, and misses). Without Au and Ag r²SCAN+rVV10's error is 32%, which would miss. The 31 on bare oxides and graphite were 18% off, which passes (rev-vdW-DF2 was 29% off, and misses). The 20 prefactors of desorption were 1.5 decades off, mostly too high, which only just passes, but is no better than guessing one value for all. The 16 free-energy barriers to a first reaction on metals were 26% off, mostly too low, which misses (rev-vdW-DF2 was 26% off, mostly too low, and misses). The 14 free-energy barriers to a layer's decomposition on metals were 51% off, mostly too high, which misses, and is no better than guessing one value for all (rev-vdW-DF2 was 50% off, and misses). The worst was four times too high, in a perfect layer that left its fragments no free site, and 3 more layers gave no value. The 10 chances that a precursor reacts at a collision were 4.2 decades off, too high in 8, which misses, and is no better than guessing one value for all (rev-vdW-DF2 was 4.0 decades off, too high in 8, and misses). About half of those references are our estimates from the dose that saturates a face, whereas the calculation is for its best site. The 12 chances that H₂ or CH₄ reacts at a collision with a metal were 1.6 decades off, too high in 12, which passes (rev-vdW-DF2 was 1.0 decades off, too high in 10, and passes). The 43 full layers' densities were 27% off, which misses. On metals the outcome was right for 42 of 43 molecules that react on heating, and 18 of 27 that leave whole, which misses. Another 5 of its slowest cases hadn't ended. No rate was checked for a precursor of Mo, Ru or Hf, on a native oxide, or for any precursor on a layer.", "Of 30 random early layers that were searched again, twice as hard and from another seed, 28 (nine on conductors) were compared in r²SCAN+rVV10, as the other two had since been given another form. The full layer's count changed in 10 (36%), by one molecule in seven and by two in three, so its density is rough. At the same coverage the mean energy of adding moved by 0.05 eV on average (4% of its mean size), either way. The first molecule's moved by over 0.1 eV in five, and by 0.69 eV (32%) at most.", "This is one patch of 1.5 nm² of one glass, whose sites differ from each other and from other patches'. It has strained small rings, and hollows about 5 Å deep. Its methyls are all on top, where a real low-k film also has them inside, and often pores.", "Every molecule takes one form, that of the first on the clean face, and counts only if it lies about as close to the face as that. Later reactions, such as further bonds to the face or cross-links, are left out, as are the barriers to adding each molecule. The cell holds a whole number of molecules, so the density comes in steps of 0.69 per nm². A real layer has disorder and gaps that so small a cell can't show.", "Energies are electronic ones, extrapolated to no smearing, with no zero-point, thermal or entropy terms and no spin–orbit coupling. They hold for this slab and coverage, and the slab's size wasn't varied for this case.", "These are calculated steps on ideal slabs, and no forecast of whether or where a film grows, even where the methods agree. A rule that we built on such steps called 22 of 50 published cases of selective deposition rightly (44%), where always saying “no selectivity” gets 25.", "The SiOCH slab may not be in its lowest form. "], "doubts": ["Some of these results are doubtful; see the notes after them."], "coverages": {"about": "An energy of adding is the equation's, for each molecule that was added since the row before, and is negative where that is favourable. Heights are those of each molecule's top atom above the clean face's four highest heavy atoms. The hidden share and the widest opening (a circle's diameter) are of the molecules' van der Waals spheres, seen from straight above. The spacing is the mean distance to the nearest molecule's foot. Charges are Bader's, for each molecule's largest fragment. All but the energies are r²SCAN+rVV10's.", "in_order": [{"molecules": 0, "per_nm2": 0.0, "protons_on_the_face": {"O–H": 2}, "dipole_e_Å": -0.13, "levels_from_the_vacuum_eV": {"highest_filled": -7.73, "lowest_empty": -1.43}}, {"molecules": 1, "per_nm2": 0.7, "energy_of_adding_eV": {"r²SCAN+rVV10": 0.07, "rev-vdW-DF2": 0.12, "optB88-vdW": 0.05, "HSE06-D3(BJ)": 0.08, "ωB97M-V": 0.03}, "bonds_to_the_face": {"O–Si": {"for_each_molecule": 1.0, "mean_Å": 1.67}}, "heights_Å": [1.1], "spacing_Å": 12.0, "hidden_share": 0.1, "widest_opening_Å": 12.4, "charge_e": -0.85, "protons_on_the_face": {"O–H": 1}, "dipole_e_Å": 0.04, "levels_from_the_vacuum_eV": {"highest_filled": -7.23, "lowest_empty": -1.39}}, {"molecules": 2, "per_nm2": 1.4, "is": "the full layer", "bonds_to_the_face": {"O–Si": {"for_each_molecule": 1.0, "mean_Å": 1.68}}, "heights_Å": [1.1, 1.2], "spacing_Å": 4.0, "hidden_share": 0.18, "widest_opening_Å": 9.2, "charge_e": -0.86, "dipole_e_Å": -0.09, "levels_from_the_vacuum_eV": {"highest_filled": -7.33, "lowest_empty": -1.69}}]}, "full_layer": {"criterion": "By our own criterion the layer is full once further molecules would each gain over 0.5 eV less than the first, on average. That is the least limit that we use.", "molecules": 2, "per_nm2": 1.4, "beyond": "The search saw no open site left of the sort that this form needs.", "count_by_each_method_among_the_listed_coverages": {"r²SCAN+rVV10": 2, "rev-vdW-DF2": 2, "optB88-vdW": 2, "HSE06-D3(BJ)": 2, "ωB97M-V": 2}}, "values": [{"quantity": "the energy of adding the first molecule", "eV": {"r²SCAN+rVV10": 0.07, "rev-vdW-DF2": 0.12, "optB88-vdW": 0.05, "HSE06-D3(BJ)": 0.08, "ωB97M-V": 0.03}, "agreement": "The slab's 5 methods with dispersion agree on the sign, and span 0.09 eV, or 129% of r²SCAN+rVV10's value."}, {"quantity": "the mean energy of adding a molecule, up to the full layer", "eV": {"r²SCAN+rVV10": 0.29, "rev-vdW-DF2": 0.33, "optB88-vdW": 0.27, "HSE06-D3(BJ)": 0.32, "ωB97M-V": 0.25}, "agreement": "The slab's 5 methods with dispersion agree on the sign, and span 0.08 eV, or 28% of r²SCAN+rVV10's value."}], "structure": {"about": "The full layer as r²SCAN+rVV10 relaxed it, in Å, without the hydrogens on carbon. The vacuum lies along +z.", "cell_in_the_plane": [[12.05, 0.0], [-0.18, 12.04]], "molecules": ["O 9.23 4.81 17.20; C 9.32 4.06 16.27; O 8.94 4.34 15.01", "O 13.04 0.26 15.27; C 12.28 0.66 16.11; O 10.99 0.96 15.91"], "atoms_of_the_face_that_they_are_bonded_to": "Si 10.19 0.78 14.45; Si 8.41 5.91 14.66"}, "notes_on_the_results": {"doubts": ["The layer that we call full hides 18% of the face, not counting the face's own groups, and has an opening 9.2 Å wide. Molecules in another form might fill that.", "At 200 °C, with the inhibitor at 100 Pa and what it gives off at 0.1 Pa, this layer's free energy is about 0.3 eV a cell above that of a layer of 1 molecule, by r²SCAN+rVV10 and a lone molecule's thermal terms. So it would fill only with more of the inhibitor, or less of that gas."]}, "run_times": ["search for a layer's packing with the learned potential PET-MAD and D3(BJ), 3 runs (113 to 121 atoms): 1 to 426 s each on 32 vCPUs (AMD EPYC).", "r²SCAN+rVV10 relaxation, with the learned potential PET-MAD choosing the steps, 3 runs (109 to 111 atoms): 27 to 57 s each on 16 vCPUs (AMD EPYC).", "r²SCAN+rVV10 single point, with a search for lower electronic states, 5 runs (109 to 113 atoms): 56 to 209 s each on 16 vCPUs (AMD EPYC, Intel Xeon).", "anneals by molecular dynamics, and relaxations with a learned potential, and not DFT, 2 runs (111 to 113 atoms): 27 to 155 s each on one shared H100.", "r²SCAN+rVV10 start of a relaxation, with the learned potential PET-MAD choosing the steps, 10 runs (111 to 113 atoms): 32 to 371 s each on 16 vCPUs (AMD EPYC, Intel Xeon).", "r²SCAN+rVV10 relaxation of a molecule in the DFT code, with the learned potential PET-MAD choosing the steps, 2 runs (3 to 5 atoms): 13 to 34 s each on 8 vCPUs (AMD EPYC).", "r²SCAN+rVV10 single point of a molecule in the DFT code, with a search for lower electronic states, 2 runs (3 to 5 atoms): 17 to 18 s each on 8 vCPUs (AMD EPYC).", "search for a layer's weakest molecule with the learned potential PET-MAD and D3(BJ) (117 atoms): 46 s on 16 vCPUs (AMD EPYC).", "rev-vdW-DF2 single point, with a search for lower electronic states, 4 runs (109 to 113 atoms): 48 to 126 s each on 16 vCPUs (AMD EPYC, Intel Xeon).", "optB88-vdW single point, with a search for lower electronic states, 4 runs (109 to 113 atoms): 35 to 97 s each on 16 vCPUs (AMD EPYC, Intel Xeon).", "HSE06-D3(BJ) single point, with a search for lower electronic states (109 atoms): 15 s on one H100.", "ωB97M-V single point, with a search for lower electronic states (109 atoms): 34 s on one H200.", "HSE06-D3(BJ) single point, with a search for lower electronic states, 3 runs (111 to 113 atoms): 430 to 441 s each on 16 vCPUs (AMD EPYC, Intel Xeon).", "ωB97M-V single point, with a search for lower electronic states, 3 runs (111 to 113 atoms): 463 to 1,886 s each on 16 vCPUs (AMD EPYC, Intel Xeon).", "rev-vdW-DF2 single point of a molecule in the DFT code, with a search for lower electronic states, 2 runs (3 to 5 atoms): 16 to 51 s each on 8 vCPUs (AMD EPYC, Intel Xeon).", "optB88-vdW single point of a molecule in the DFT code, with a search for lower electronic states, 2 runs (3 to 5 atoms): 17 to 52 s each on 8 vCPUs (AMD EPYC, Intel Xeon).", "HSE06-D3(BJ) single point of a molecule in the DFT code, with a search for lower electronic states, 2 runs (3 to 5 atoms): 17 to 41 s each on 8 vCPUs (AMD EPYC, Intel Xeon).", "ωB97M-V single point of a molecule in the DFT code, with a search for lower electronic states, 2 runs (3 to 5 atoms): 48 to 97 s each on 8 vCPUs (AMD EPYC, Intel Xeon)."]}